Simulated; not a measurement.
{"formula": "La3Pd2ZnIn3", "space_group": "P-62m", "property": "surface energy and work function", "of": {"face": "(1 1 -2 1)", "terminations": ["half a plane of ZnIn, with 2 Pd at 1.41 Å beneath it as cut", "half a plane of ZnIn, with La at 0.48 Å beneath it as cut"]}, "method": {"name": "r²SCAN on a slab", "program": "dft", "known_error": "In our r²SCAN tests, work functions were 0.2 eV too low on average and up to 0.7 (37 faces of 16 crystals), and five elements' mean surface energies within 21% of measurement; compounds' are untested."}, "notes": ["The surface stress is rough: in our test on one face of a metal, it went from 0.8 to 1.9 N/m with the mesh and the thickness.", "The cut leaves half of one plane on each side, and a face that ends in a whole plane can have very different values.", "The cut breaks 13.0 La–In (3.36 to 3.52 Å), 7.8 La–Pd (3.14 Å), 5.2 La–La (4.03 Å), 3.9 Pd–In (2.99 Å), 3.9 Zn–In (2.83 Å), 2.0 La–Zn (3.24 Å) and 1.3 In–In (3.27 Å) bonds per nm², for the two new faces together.", "The slab's two sides differ, so its energy and stress are their means, and any pair of numbers is in the order of the terminations.", "The slab is bare and stoichiometric. A learned potential (PET-OMat) chose its cut and starting positions, from which r²SCAN relaxed it, with its middle held. A reconstruction may have been missed, and no other thickness was tried."], "structure": {"cell": {"a": 7.754, "c": 4.208}, "sites": [["La", "3f", 0.4183, 0, 0], ["Pd", "2d", "1/3", "2/3", 0.5], ["Zn", "1a", 0, 0, 0], ["In", "3g", 0.7562, 0, 0.5]], "relaxed_in": "r²SCAN", "starting_structure": "a guess, made by putting other elements into another crystal's structure, and relaxing or resizing it with learned potentials", "slab": {"atoms": 72, "thickness_A": 11.4, "surface_cell": {"a": 8.82, "b": 17.64, "gamma": 80.9}}}, "values": {"mean_surface_energy_J_per_m2": 1.0, "work_function_eV": [3.51, 3.39], "mean_tensile_surface_stress_averaged_over_directions_N_per_m": 0.9, "outer_atoms_move_out_from_slab_middle_A": [{"In": -0.03, "Zn": -0.18}, {"In": -0.17, "Zn": 0.03}]}, "ground_state": {"method": "r²SCAN", "program": "dft", "energy_above_hull_meV_per_atom": 4, "magnetic_order": "none"}, "notes_on_the_results": {"notes": ["Another cut of this face gives 0.94 J/m², as the mean of its two sides."]}, "run_times": {"this_property": ["The learned potential PET-OMat, first guess at the structure, which DFT may not use (9 atoms): 11 s on 4 vCPUs (AMD EPYC).", "The learned potential PET-OMat, screening and relaxations of candidate slabs, 3 runs (at most 112 atoms): from 22 s (1 face) to 2.4 min (10 faces) on 16 vCPUs (Intel Xeon), summing to 3.4 min.", "r²SCAN relaxation in a fixed cell, 5 runs (cell with vacuum): from 34 s (27 atoms, 25 k-points, 4 steps) to 8.2 min (72 atoms, 15 k-points, 6 steps) on 16 vCPUs (Intel Xeon), summing to 14 min.", "r²SCAN single point, 7 runs: from 31 s (27 atoms, 49 k-points, cell with vacuum) to 4.0 min (18 atoms, 644 k-points) on 16 vCPUs, summing to 15 min.", "r²SCAN single point, 3 runs (9 atoms): from 40 s (784 k-points) to 3.1 min (1,127 k-points) on 4 vCPUs (Intel Xeon), summing to 6.1 min.", "Together these used 9.1 vCPU-hours.", "These runs were for 5 cuts of its faces together."]}}